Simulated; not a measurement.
{"material": "P4₂/nmc ZrO₂(101) on Fm-3m Pd(111)", "what": "A dielectric film's permittivity, and the inverse capacitance of its ideal interface, calculated in r²SCAN+rVV10", "check_against_measurements": "The interface capacitance from this method failed its check against measurements, so it is only an ideal, abrupt interface's and shouldn't be taken for a real device's. On six measured capacitors it did worse than guessing, being about 60 m²/F too low for two of amorphous Al₂O₃, for which sapphire stood in, and from 7 too low to 9 too high for the others. The permittivities were far better than guessing, but also missed the bars that were set beforehand: the static one through a few crystals with soft modes, and the electronic one narrowly.", "cell": {"method": "Both lattices are from r²SCAN+rVV10 in VASP, and the electrode is strained to fit the film. This is the pair's smallest fit, whose faces needn't be those that would grow. The learned potential PET-MAD, with D3's dispersion, relaxed 32 placings and chose the endings and how the two lie. r²SCAN+rVV10 in our DFT code then relaxed the stack to 0.01 eV/Å, within any symmetry that it nearly had, and with the electrode's last 3 Å held where that potential left it. The DFT runs have no spin. It wasn't searched for unstable modes, and nothing tests whether the two would react.", "film": {"bulk_lattice_lengths_A": [3.596, 3.596, 5.201], "atoms": 96, "thickness_between_outer_atoms_A": 22.4, "plane_at_the_interface_before_relaxing": "4 O"}, "electrode": {"bulk_lattice_lengths_A": [3.897, 3.897, 3.897], "atoms": 35, "thickness_between_outer_atoms_A": 9.1, "plane_at_the_interface_before_relaxing": "7 Pd", "strain_in_the_plane": "+0.1% and −1.4%"}, "shortest_distance_across": "2.08 Å, from the electrode's Pd to the film's O"}, "definitions": "The permittivity is along the film's normal. For a film of thickness t, 1/C per area is t/(ε ε₀) plus this one interface's inverse capacitance, and a capacitor's other interface adds its own. t counts from where the film would begin if all its atoms had the density of its middle, and each Å by which that plane is moved into the film adds 11.29/ε m²/F. A negative value only means that the film acts thinner than t. The added oxide thickness is the same quantity in Å of SiO₂. The electrode's imperfect screening is included. A small part of that, the Fermi level's rise within its bands, was worked out from its levels outside the program. Here t counts from 1.35 Å above the electrode's highest atom. Our DFT code's own output counts t from the input's dielectric_boundary, midway between the two sides, and lacks that small part, so it prints another value.", "with_relaxed_ions": {"method": "r²SCAN+rVV10, on 4×4 k-points with 0.15 eV of Gaussian smearing. A charged sheet over the film draws in 3×10¹² electrons per cm², and the values come from a straight line through the potential's change in the film. The ions relax in its field, at 0 K, with the film free along its normal and in shear but clamped in its plane. Constant forces cancel those that the first relaxation left.", "program": "Our DFT code (PAW, 500 eV)", "known_error": "The permittivity was a median of 4% from measurements at room temperature, on 39 crystals, but four of the five measured above 30 came out 18 to 110% too high. The inverse capacitance failed its check, and in trials on about 40 stacks a thicker film, a tighter relaxation or an electrode's finer k-mesh moved it by up to 0.8 m²/F, but for one that then fell into another structure.", "warnings": ["Some of these results are doubtful; see the notes after them."], "errors_from_the_lines_bend_and_any_leak_alone": {"permittivity": 1.0, "inverse_capacitance_m2_per_F": 0.07}, "static_permittivity": 47.6, "inverse_interface_capacitance_m2_per_F": 0.7, "added_oxide_thickness_A": 0.2, "notes_on_the_results": {"warnings": ["The gate stack's results may be inaccurate because the permittivity varies by 2.6% near the middle of the film. Use a thicker film of one material.", "So high a permittivity rests on a soft mode, and is very sensitive to the lattice and the temperature."]}}, "with_frozen_ions": {"method": "r²SCAN+rVV10, on 4×4 k-points with 0.15 eV of Gaussian smearing. A charged sheet over the film draws in 3×10¹² electrons per cm², and the values come from a straight line through the potential's change in the film. The ions are frozen.", "program": "Our DFT code (PAW, 500 eV)", "known_error": "The permittivity was 5% too high on average, against 36 measured crystals. This inverse capacitance wasn't compared with measurements. A k-mesh twice as fine moved it by up to 0.3 m²/F on ten electrodes. VASP repeated it within 0.5 on five of the six stacks that had a value in both codes.", "errors_from_the_lines_bend_and_any_leak_alone": {"permittivity": 0.003, "inverse_capacitance_m2_per_F": 0.01}, "electronic_permittivity": 5.12, "inverse_interface_capacitance_m2_per_F": -0.1, "added_oxide_thickness_A": 0.0}, "bulk_crystal": {"method": "The dielectric response of the film's bulk crystal in r²SCAN+rVV10, along the film's normal, at 0 K and in a fixed cell", "program": "our DFT code", "known_error": "Against measurements, the electronic value was 5% too high on average (41 crystals). The static one was a median of 5% off (43), but up to 60% too high where a mode is soft, and over three times too high in rutile.", "warnings": ["Some of these results are doubtful; see the notes after them."], "pressure_at_this_lattice_GPa": -0.3, "static_permittivity": 49.9, "electronic_permittivity": 5.11, "notes_on_the_results": {"warnings": ["The static dielectric tensor may be off by 0.1% because a polar mode is soft. Rerun with .accuracy('high') and without any SCF tolerance, then compare the two tensors."]}}, "structure": {"about": "As relaxed above. The first 96 atoms are the film's.", "cell_in_the_plane_A": [[-7.192, 0.0], [-3.596, -6.323]], "symbols": "O O Zr Zr O O O O Zr Zr O O O O Zr Zr O O O O Zr Zr O O O O Zr Zr O O O O Zr Zr O O O O Zr Zr O O O O Zr Zr O O O O Zr Zr O O O O Zr Zr O O O O Zr Zr O O O O Zr Zr O O O O Zr Zr O O O O Zr Zr O O O O Zr Zr O O O O Zr Zr O O Pd Pd Pd Pd Pd Pd Pd Pd Pd Pd Pd Pd Pd Pd Pd Pd Pd Pd Pd Pd Pd Pd Pd Pd Pd Pd Pd Pd Pd Pd Pd Pd Pd Pd Pd", "positions_A": "-5.42 -2.63 39.43; -7.20 -6.12 39.22; -7.18 -3.81 38.49; -5.40 -0.75 38.61; -5.39 -4.70 37.92; -7.20 -1.94 37.67; -5.41 -0.53 36.52; -7.19 -4.07 36.27; -7.20 -1.77 35.62; -5.39 -4.97 35.68; -5.40 -2.64 35.04; -7.20 -6.20 34.77; -5.40 -4.77 33.58; -7.20 -2.02 33.29; -7.20 -6.04 32.69; -5.40 -2.89 32.71; -5.40 -0.57 32.10; -7.20 -4.16 31.81; -5.40 -2.71 30.63; -7.20 -6.30 30.34; -7.20 -3.99 29.74; -5.40 -0.84 29.75; -5.40 -4.85 29.15; -7.20 -2.12 28.86; -5.40 -0.66 27.68; -7.20 -4.26 27.38; -7.20 -1.95 26.79; -5.40 -5.11 26.79; -5.40 -2.81 26.22; -7.20 -0.07 25.91; -5.40 -4.94 24.72; -7.18 -2.21 24.43; -7.20 -6.22 23.84; -5.40 -3.07 23.83; -5.40 -0.74 23.21; -7.21 -4.35 22.96; -5.40 -2.91 21.78; -7.24 -0.16 21.48; -7.21 -4.19 20.88; -5.40 -0.98 20.87; -5.39 -4.99 20.18; -7.13 -2.30 20.00; -5.43 -0.77 18.74; -7.30 -4.48 18.56; -7.18 -2.09 17.97; -5.38 -5.28 18.02; -5.40 -3.08 17.49; -0.19 -0.18 17.07; -1.82 -2.63 39.43; -3.60 -6.12 39.22; -3.59 -3.81 38.49; -1.81 -0.75 38.61; -8.99 -4.70 37.93; -3.61 -1.94 37.67; -1.81 -0.53 36.52; -3.60 -4.07 36.27; -3.60 -1.77 35.62; -8.99 -4.97 35.67; -1.80 -2.64 35.04; -3.61 -6.20 34.77; -9.00 -4.77 33.58; -3.60 -2.02 33.29; -3.60 -6.04 32.69; -1.80 -2.89 32.71; -1.80 -0.57 32.11; -3.60 -4.16 31.81; -1.80 -2.71 30.63; -3.60 -6.30 30.34; -3.60 -3.99 29.74; -1.80 -0.84 29.75; -9.00 -4.85 29.16; -3.60 -2.12 28.86; -1.80 -0.66 27.68; -3.60 -4.26 27.38; -3.60 -1.95 26.79; -9.00 -5.12 26.80; -1.80 -2.80 26.19; -3.60 -0.07 25.91; -9.00 -4.95 24.73; -3.61 -2.21 24.43; -3.60 -6.23 23.84; -1.80 -3.07 23.85; -1.80 -0.78 23.29; -3.59 -4.35 22.96; -1.81 -2.89 21.75; -3.55 -0.16 21.48; -3.58 -4.19 20.89; -1.80 -1.03 20.92; -8.99 -5.11 20.50; -3.68 -2.28 20.00; -1.81 -0.90 18.88; -3.47 -4.44 18.55; -3.58 -2.14 17.97; -8.98 -5.29 17.67; -1.76 -2.96 17.24; -3.47 -0.26 17.07; -5.95 -5.92 6.00; -6.46 -4.42 8.27; -1.83 -1.12 10.55; -5.89 -5.94 12.80; -3.35 -0.81 15.06; -5.44 -3.21 6.00; -5.95 -1.71 8.27; -4.91 -4.73 10.51; -5.40 -3.24 12.74; -6.41 -4.44 15.05; -3.39 -5.01 6.00; -3.90 -3.51 8.27; -6.45 -0.22 10.52; -3.35 -5.05 12.76; -4.33 -6.27 15.06; -2.87 -2.30 6.00; -3.38 -0.80 8.27; -2.34 -3.82 10.53; -2.85 -2.31 12.81; -3.86 -3.57 15.04; -8.01 -4.11 6.00; -8.52 -2.61 8.27; -7.47 -5.63 10.53; -7.97 -4.13 12.77; -8.99 -5.35 15.04; -7.50 -1.40 6.00; -4.41 -6.22 8.27; -6.96 -2.92 10.51; -7.46 -1.45 12.80; -8.49 -2.69 15.11; -4.93 -0.50 6.00; -9.03 -5.32 8.27; -4.39 -2.02 10.51; -4.89 -0.53 12.75; -5.88 -1.78 15.02"}, "run_times": ["structure search with the learned potential PET-MAD and D3 (131 atoms): 349 s on 16 vCPUs (AMD EPYC).", "r²SCAN+rVV10 relaxation of the stack in our DFT code (131 atoms): 622 s on 16 vCPUs (AMD EPYC).", "r²SCAN+rVV10 gating of the stack with frozen ions in our DFT code (131 atoms): 800 s on 16 vCPUs (AMD EPYC).", "r²SCAN+rVV10 gating of the stack with relaxed ions in our DFT code (131 atoms): 4,270 s on 32 vCPUs (AMD EPYC).", "r²SCAN+rVV10 dielectric response of the bulk crystal in our DFT code (6 atoms): 16 s on 16 vCPUs (AMD EPYC)."]}